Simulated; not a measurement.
{"formula": "KNaTe", "space_group": "Pnma", "property": "point defect", "of": {"defect": "Sr on K's site"}, "method": {"name": "HSE06 supercell at one k-point, with the atoms held where r²SCAN+rVV10 left them after a search in PBEsol, and corrected for its size", "program": "VASP 6.6.1, with our DFT code for the band gap and the permittivities, and pydefect 0.10.1 for the correction", "known_error": "Twenty donors' levels were 0.13 eV from measured ones on average, but the eight deeper than 0.1 eV were 0.3 off and the worst 1.2."}, "notes": ["Charges from +1 to −1 were calculated, in a supercell of 48 atoms whose images lie 12.5 Å apart. There, at one k-point, VASP relaxed eight defect structures with PBEsol, and then, with r²SCAN+rVV10, the best at each charge that the defect held. A relaxation stops, often at its first step in the second functional, once it is predicted to gain under 4 meV more in the first or 8 meV in the second, and that gain is counted. One that runs out of steps may have up to 50 meV left. The size correction (after Kumagai and Oba) uses a static permittivity of 7.4 to 8.1 by axis.", "A DX centre isn't ruled out, since the search has missed that deep state of charge −1 in other such donors. Only the nearest neighbours are listed, so longer bonds may be left out.", "The remaining notes are on the crystal's structure and ground state.", "The gap in r²SCAN+rVV10 is typically 20 to 30% too narrow, by our tests.", "With spin–orbit coupling a gap in r²SCAN+rVV10 is usually too narrow, so it needn't be nearer the real one than the gap without."], "caution": "Some of these results are doubtful; see the notes after them.", "values": {"host_band_gap_eV": 2.89, "stable_charges": [1, 0], "further_charges_may_be_stable": true, "transition_levels": [{"charges": "+1/0", "above_valence_band_eV": 2.84, "below_conduction_band_eV": 0.06, "kind": "shallow donor"}]}, "structure": {"cell": {"a": 8.491, "b": 5.106, "c": 9.186}, "sites": [["K", "4c", 0.0113, 0.25, 0.1892], ["Na", "4c", 0.1473, 0.25, 0.5747], ["Te", "4c", 0.2767, 0.25, 0.8952]], "relaxed_in": "r²SCAN+rVV10", "starting_structure": "a measured one from the Crystallography Open Database"}, "ground_state": {"method": "r²SCAN+rVV10", "program": "our DFT code", "energy_above_hull_meV_per_atom": 0, "magnetic_order": "none"}, "notes_on_the_results": {"notes": ["VASP then ran HSE06 on two of the defect's structures and on the perfect cell, with the atoms held. Those are the states that were stable in r²SCAN or might become so, and the hybrid hasn't tested any other charge. The valence-band top is the perfect cell's highest level, moved by r²SCAN's step from its k-point to the true top, and the gap of 2.9 eV is HSE06's by our DFT code. These values leave out spin–orbit coupling, which narrows the ground state's gap by 0.20 eV.", "As the Fermi level rises through the gap, the defect's charge goes from +1 to 0. (+1/0) is shallow: no deeper state of its electron was found, and a hydrogen-like model with a calculated band mass of 0.24 free-electron masses binds it by roughly 0.055 eV. No negative state was found to be stable in the gap.", "Counting from the valence-band top, the study from r²SCAN+rVV10's energies, in the same gap, has (+1/0) shallow, about 0.055 eV from its own band's edge by a hydrogen-like model.", "At a charge of +1, it has 5 Te at 3.34 to 3.44 Å and 6 Na at 3.68 to 4.08 Å, where K had 5 Te at 3.52 to 3.65 Å and 6 Na at 3.61 to 4.00 Å.", "In HSE06 some of the charge is in a band at a charge of 0, so that state is left out.", "These further numbers aren't settled. A state at a charge of 0 isn't counted, since some of the charge is in a band. If it is counted, then by HSE06's own states, at +1 and 0, (+1/0) lies 0.27 eV inside the conduction band. The energy of so spread an electron depends on the cell. At its one k-point, the perfect crystal's lowest empty level lies 0.61 eV above the conduction-band bottom, and the electron gains up to 0.08 eV by exchange with itself.", "A shallow level's depth isn't the hybrid's own, since the model takes its mass and permittivity from the study in r²SCAN. HSE06 often makes so wide a gap too narrow, by a few tenths of an eV or, in the widest, by over 2 eV, so levels may lie further from one edge or both than is given, and one just inside the true gap may be missed.", "The remaining notes are on the crystal's structure and ground state.", "An estimate puts this formula's other structure higher. It rests on a stored DFT result in our DFT code's r²SCAN, shifted by a fit to the scale of our DFT code's r²SCAN+rVV10. Only the shift depends on a structure that a learned potential relaxed."]}, "run_times": {"this_property": ["Our DFT code, r²SCAN single point, 2 runs (12 atoms): 6 s (24 k-points) and 15 s (90 k-points) on 4 vCPUs (Intel Xeon).", "Our DFT code, r²SCAN single point with band energies (12 atoms, 24 k-points, bands at 54 k-points): 7 s on 16 vCPUs (Intel Xeon).", "Our DFT code, r²SCAN single point with band energies, 2 runs (12 atoms, bands at 4 k-points): 9 s (24 k-points) and 12 s (54 k-points) on 4 vCPUs (Intel Xeon).", "Our DFT code, HSE06 single point (12 atoms, 45 k-points): 58 s on 16 vCPUs (Intel Xeon).", "Our DFT code, r²SCAN DFPT Γ-point phonons, permittivity and Born charges with their ground state (12 atoms, 54 k-points, 360-point k-mesh for the field's response in a reduced basis): 7.0 min on 16 vCPUs (Intel Xeon).", "pydefect, finite-size charge corrections, 8 runs: 2 to 3 s each on 4 vCPUs (AMD EPYC), summing to 18 s.", "Its runs, timed or not, include those on the perfect crystal, and the semilocal search for the defect's structures."]}}